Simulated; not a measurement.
{"formula": "Mg2VBr6", "space_group": "P-31m", "property": "effective masses", "method": {"name": "r²SCAN+U+rVV10 without spin–orbit coupling or phonons, as the bare bands' conductivity masses, averaged over each edge's carriers at 300 K", "program": "The DFT code and BoltzTraP2 26.3.1"}, "notes": ["A carrier's mass is the harmonic mean over directions.", "The distance to the next band is the least at one k-point, among the states within 0.1 eV of the edge.", "The masses are averaged over magnetic domains.", "The moments are held in their order, which a real crystal may have lost at 300 K. Another order, even of nearly the same energy, can halve or double a heavy mass.", "These masses can depend strongly on the U, and with the same U two codes differed by a quarter in one of our tests. Real carriers in such a crystal may hop as small polarons, which are left out.", "The remaining notes are on the crystal's structure and ground state.", "In our tests on five chlorides and bromides, the gap in r²SCAN with a U was up to 1.5 eV too narrow.", "r²SCAN+U+rVV10 can choose the wrong magnetic order, or give one to a crystal that really has none."], "caution": "Some of these results are doubtful; see the notes after them.", "values": {"electron_mass_mₑ": 5.6, "electron_masses_by_direction_mₑ": {"in the ab plane": 6.6, "along c": 4.2}, "electron_density_of_states_mass_mₑ": 12, "effective_density_of_conduction_states_at_300_K_per_cm3": 1.1e+21, "distance_to_the_next_conduction_band_of_its_spin_eV": 0.0, "hole_mass_mₑ": 11, "hole_masses_by_direction_mₑ": {"in the ab plane": 8.6, "along c": 35}, "hole_density_of_states_mass_mₑ": 9.7, "effective_density_of_valence_states_at_300_K_per_cm3": 7.6e+20, "distance_to_the_next_valence_band_of_its_spin_eV": 0.0}, "structure": {"cell": {"a": 6.608, "c": 6.237}, "sites": [["Mg", "2c", "1/3", "2/3", 0], ["V", "1a", 0, 0, 0], ["Br", "6k", 0.3315, 0, 0.2398]], "relaxed_in": "r²SCAN+U+rVV10 (U = 1 eV on V)", "starting_structure": "a guess, made by putting other elements into another crystal's structure, and relaxing or resizing it with learned potentials"}, "ground_state": {"method": "r²SCAN+U+rVV10", "program": "dft", "energy_above_hull_meV_per_atom": 0, "magnetic_order": "antiferromagnetic"}, "notes_on_the_results": {"notes": ["The magnetic cell is twice as large as the crystal's primitive cell. That folds the bands, so the next band can be the same one, brought from another wavevector."], "on_the_method": {"known_error": "We have no test on magnets or on bands as narrow as its electrons' and holes', whose masses depend strongly on the functional and the U, and whose real carriers often hop as small polarons."}}, "run_times": {"this_property": ["r²SCAN+U+rVV10 single point with band energies, 5 runs (18 atoms, 96 k-points, spin-polarised): from 34 s (bands at 39 k-points) to 1.9 min (bands at 267 k-points) on 16 vCPUs (Intel Xeon), summing to 6.2 min.", "BoltzTraP2, band interpolation and Boltzmann transport (18 atoms, 10 bands, 538 irreducible k-points): 5 s on 4 vCPUs (AMD EPYC).", "Together these used 99 vCPU-minutes."]}}